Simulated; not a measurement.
{"formula": "Sc4CuS2", "space_group": "Cmcm", "property": "Bader charges", "method": {"name": "r²SCAN, with Bader's analysis of the density", "program": "our DFT code", "known_error": "In our tests on over 100 crystals, our DFT code's and VASP's mean charges of an element differed by 0.01 e in the median, and by about 0.3 e at most, in perchlorates, where our DFT code's match a calculation with all the electrons."}, "notes": ["Sites are numbered by element in the order of the structure's list, and are given only where an element's atoms differ by 0.05 e or more.", "A Bader charge is not an oxidation state: in a salt it's usually smaller, and in an alloy it also counts how the atoms share the space.", "Our own script averages the atoms' charges, and gives any maximum of the density on a bond between two like atoms of a non-metal or metalloid to those atoms.", "Electrons between the atoms, as in an electride, count as an atom's unless the density has a maximum there."], "structure": {"cell": {"a": 3.607, "b": 11.825, "c": 12.556}, "sites": [["Sc", "4a", 0, 0, 0], ["Sc", "4c", 0, 0.4445, 0.25], ["Sc", "8f", 0, 0.276, 0.6238], ["Cu", "4c", 0, 0.1119, 0.25], ["S", "8f", 0, 0.3627, 0.0612]], "relaxed_in": "r²SCAN", "starting_structure": "a calculated one from the Alexandria database"}, "values": {"mean_charges_e": {"Sc": 1.41, "Cu": -2.25, "S": -1.7}, "charges_of_unlike_sites_e": {"Sc1": 1.54, "Sc2": 1.4, "Sc3": 1.36}, "mean_basin_volumes_Å3": {"Sc": 13.2, "Cu": 31.8, "S": 24.6}}, "ground_state": {"method": "r²SCAN", "program": "our DFT code", "energy_above_hull_meV_per_atom": 14, "magnetic_order": "none"}, "run_times": {"this_property": ["Our DFT code, r²SCAN single point with Bader charges (14 atoms, 324 k-points): 13 s on 16 vCPUs (AMD EPYC)."]}}